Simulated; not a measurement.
{"fragment": "Ni(CH2CHCH2)Cp", "formula": "NiC8H10", "covered_by": "CH3*, 4 in the cell, or 3.5 a nm²", "abbreviations": {"Cp": "cyclopentadienyl, C5H5"}, "face": "NiSi(111)", "about": "Part of a network of reactions for the thermal atomic layer deposition of NiSi on itself. The slab was cut from the crystal at rev-vdW-DF2's lattice (a = 5.156, b = 3.364, c = 5.600 Å), and is 8.2 Å thick, with its lowest 57% of atoms held and Ni and Si outermost. In rev-vdW-DF2 it had the lowest surface energy, by only 1 to 3%, of 39 endings of 9 low-index faces that aren't polar, each in its smallest cell, at chemical potentials midway between those of the film's equilibria with its two neighbouring solids. In rev-vdW-DF2's tests of this slab with Cl, CO and an adatom, a finer k-mesh than the energies' moved an energy of adsorption by up to 0.01 eV (0.8%), a wider cell (where the site was the same) by 0.009 eV (0.7%), and more held layers by 0.03 eV (2.3%), where the percentages are of those energies' mean size.", "method": "Plane-wave PAW DFT in our DFT code. rev-vdW-DF2 made the structures and vibrations, from starts that learned potentials proposed, and r²SCAN+rVV10, optB88-vdW and RPBE are single points on those structures. optB88-vdW is close kin to rev-vdW-DF2, so their agreement shows little. RPBE has no dispersion, so it binds large fragments too weakly, to the slab and to each other. A star marks what is adsorbed. Energies are electronic, with no zero-point energy unless they say so. PET-MAD ran with D3 dispersion. The slab is Ni42Si48, with its lowest 51 atoms held, in a cell of 1.16 nm² by 27.5 Å, with a dipole correction. Its k-mesh is 2×2 shifted for structures and 3×3 shifted for energies, which are extrapolated from a Gaussian smearing of 0.2 eV. Each energy had a search for lower electronic states. rev-vdW-DF2's also tested for a magnet, and the other methods have spin only where it found one. In a bond or a structure the slab's atoms are marked (s) and the layer's (l), and z is from the slab's highest atom under the layer alone. Atoms count as bonded within 1.22 times the sum of their covalent radii plus 0.1 Å, and hollows of different stacking aren't told apart. Wavenumbers are with the slab held still, so by the reduced mass the stretch of a bond to one of its atoms is too low, by up to about half where that atom is much the lighter. The layer is held still too, so the stretch of a heavy atom's bond to one of its light atoms can be several times too low. The layer's copies are spectators, and whatever the equation names is added to them. Every structure has that same count, which stay whole on the slab but are arranged anew, and its energy is taken against the layer alone, as its own search arranged it, which needn't be the lowest way. What is added can squeeze the spectators into the rest of a small cell, which can cost more than on a wide face at this coverage. Only a metal atom that is added, bare or in a complex, may bond to spectators, and not if one of its ligands is their like. Any other bond to one counts as another species, and so as another step. Whether such a layer would form, or last at a process's temperature, isn't tested here.", "the_layer_alone_in_rev-vdW-DF2": {"copies_by_their_bonds": {"C to 1 Si": 4}}, "known_errors": ["Against 9 binding energies of H, O and small molecules on Ru, Rh and Ir, derived from measurements, the mean absolute error was 0.33 eV (29% of the mean size) in rev-vdW-DF2, 0.49 (43%) in r²SCAN+rVV10, 0.33 (29%) in optB88-vdW and 0.29 (25%) in RPBE. In rev-vdW-DF2, all of them were too strong. RPBE's error is mostly that of NH₃ and two alkanes, which it binds too weakly or not at all. In rev-vdW-DF2, 7 differences between them of over 0.2 eV (0.61 on average) were 25% off, and 100% had the right sign. So rev-vdW-DF2 missed our pass mark (0.2 eV and 25%, with differences under 50% off and 85% right in sign). Trends between faces are barely tested. No measured case had a halogen, a precursor or a large ligand, or was on Mo or a compound.", "In all 26 whole reactions that were checked against tabulated enthalpies (of metal halides, carbonyls and RuO₄), all four methods put the way from the gaseous precursor to the film too far uphill, by a mean 1.6 to 1.9 eV a molecule (47% to 57% of the mean size). Their spread doesn't show this error, and how it's shared among the steps is unknown.", "That check is of clean faces. Among spectators only two values were checked, water's binding among O on Ru and CO's barrier to burning among O on Rh (with 0.44 of a layer, against the measured 0.5), and the mean absolute error was 0.18 eV (20% of the mean size) in rev-vdW-DF2, 0.33 (37%) in r²SCAN+rVV10, 0.18 (21%) in optB88-vdW and 0.27 (30%) in RPBE. These are too few for a pass.", "A lower arrangement may exist. A fragment that is no step's reactant has seldom had such a start.", "Of 161 random states and tops on covered faces, a search twice as long from another seed found one lower by over 0.1 eV for 29 (18%), by 1.12 eV at most, and only a higher one for 25. It found one for 1 of the 2 that had none.", "In 14 random cases with no spin in the narrower cells, VASP's r²SCAN+rVV10 gave the saddles' heights over their two ends within 0.008 eV of this program's on average (1.0% of their mean size), and 0.04 eV at worst."], "search": "The learned potential PET-MAD relaxed 56 starts, and then 48 changes to the lowest. The starts brought the free molecule down onto the layer or into a hole in it, or took its poses from the clean face, so a lower form may lie behind a barrier. One more had DFT's state on the clean face, held while the spectators settled. Another learned potential relaxed the lowest again. DFT relaxed 7 of the proposed structures.", "reaction": "Ni(CH2CHCH2)Cp(g) → Ni(CH2CHCH2)(Cp)*", "its_energy_eV": {"covered": {"rev-vdW-DF2": -1.15, "r²SCAN+rVV10": -1.32, "optB88-vdW": -1.33, "RPBE": 0.59, "range": "1.92 eV, 175% of their mean size (0.18 eV without RPBE)", "signs": "differ, but only by RPBE's"}, "clean": {"rev-vdW-DF2": -1.93, "r²SCAN+rVV10": -2.15, "optB88-vdW": -2.04, "RPBE": -0.57}}, "rise_from_the_clean_face_eV": {"rev-vdW-DF2": 0.78, "r²SCAN+rVV10": 0.83, "optB88-vdW": 0.71, "RPBE": 1.16, "range": "0.45 eV, 52% of their mean size (0.12 eV without RPBE)", "signs": "agree"}, "entrance": "PET-MAD pressed the molecule through the layer onto the slab and lifted it off in several ways, and DFT relaxed only the highest point of the lowest one or two, with the height of its centre held and springs that keep its bonds from stretching far, which can raise it. A point whose layer then moved by over 0.8 Å is passed over, so the easiest way in may be lower. It lay 3.8 Å from the slab, and at -0.32 eV against the free molecule in rev-vdW-DF2. So no clear barrier over the gas was seen, but the potential may hide one further in. The layer moved by up to 0.5 Å in that relaxation, so a point further in may lie higher.", "in_rev-vdW-DF2": {"bonded": "Ni to 1 Si; C to 1 Si", "bonded_on_the_clean_face": "Ni to 1 Si; C to 1 Si", "bonds_to_the_slab_Å": {"Ni1–Si(s)": [2.35], "C2–Si(s)": [1.91]}, "own_bonds_Å": {"Ni1–C5": 2.03, "C2–C5": 1.5, "Ni1–C7": 2.01, "C5–C7": 1.41, "Ni1–C10": 2.1, "Ni1–C12": 2.17, "C10–C12": 1.41, "Ni1–C14": 2.21, "C12–C14": 1.43, "Ni1–C16": 2.21, "C14–C16": 1.42, "Ni1–C18": 2.11, "C10–C18": 1.44, "C16–C18": 1.42}, "bader_charge_e": -0.7, "bader_charges_e": {"Ni1": 0.35, "C2": -0.63, "C5": -0.08, "C7": -0.14, "C10": -0.13, "C12": -0.1, "C14": -0.1, "C16": -0.09, "C18": -0.13}, "work_function_eV": {"the_layer_alone": 4.3, "with_it": 3.86}, "to_the_nearest_spectators_Å": ["H4–H(l) 2.13", "H19–H(l) 2.17", "H11–H(l) 2.18"], "structure_Å": "Ni1 0.00 0.00 2.39; C2 0.04 -3.00 1.83; H3 0.44 -3.97 2.21; H4 -1.06 -3.09 1.90; C5 0.50 -1.92 2.77; H6 0.12 -2.08 3.79; C7 1.65 -1.11 2.67; H8 2.30 -1.18 1.79; H9 2.13 -0.73 3.58; C10 -1.86 0.95 2.63; H11 -2.60 0.97 1.84; C12 -1.75 0.00 3.67; H13 -2.38 -0.87 3.82; C14 -0.62 0.38 4.48; H15 -0.24 -0.18 5.33; C16 -0.06 1.57 3.95; H17 0.80 2.10 4.34; C18 -0.80 1.91 2.79; H19 -0.66 2.79 2.16; Si(s) 0.45 0.17 0.09; Si(s) 0.45 -2.98 -0.03; H(l) -2.11 -4.95 1.96; H(l) 1.13 4.00 2.26; H(l) -4.71 0.98 2.40"}, "run_times": ["a search for a fragment's layers with the learned potential PET-MAD (154 atoms): 2,962 s on 16 vCPUs (AMD EPYC).", "anneals by molecular dynamics, and relaxations with a learned potential, and not DFT (106 atoms): 104 s on one shared H100.", "relaxations with a learned potential, and not DFT, 2 runs (106 to 125 atoms): 1 to 3 s each on one shared H100.", "rev-vdW-DF2 relaxation of a slab in our DFT code, 12 runs (106 to 125 atoms): 135 to 2,011 s each on 16 vCPUs (AMD EPYC, Intel Xeon).", "rev-vdW-DF2 single point on a slab in our DFT code, with a search for lower electronic states, 7 runs (106 to 125 atoms): 89 to 1,226 s each on 16 vCPUs (AMD EPYC, Intel Xeon).", "a search for a fragment's poses with the learned potential PET-MAD (109 atoms): 1,691 s on 16 vCPUs (AMD EPYC).", "a search for a fragment's poses among spectators with the learned potential PET-MAD (125 atoms): 2,124 s on 16 vCPUs (Intel Xeon).", "a search for spectators' places around a held fragment with the learned potential PET-MAD (125 atoms): 159 s on 16 vCPUs (AMD EPYC).", "r²SCAN+rVV10 single point on a slab in our DFT code, with a search for lower electronic states, 4 runs (106 to 125 atoms): 170 to 337 s each on 16 vCPUs (AMD EPYC, Intel Xeon).", "optB88-vdW single point on a slab in our DFT code, with a search for lower electronic states, 4 runs (106 to 125 atoms): 68 to 142 s each on 16 vCPUs (AMD EPYC, Intel Xeon).", "RPBE single point on a slab in our DFT code, with a search for lower electronic states, 4 runs (106 to 125 atoms): 79 to 134 s each on 16 vCPUs (AMD EPYC, Intel Xeon).", "rev-vdW-DF2 force constants of an adsorbate by finite differences in our DFT code, 4 runs (125 atoms): 447 to 1,513 s each on 16 vCPUs (AMD EPYC, Intel Xeon).", "rev-vdW-DF2 relaxation with a molecule's height held in our DFT code, with the learned potential PET-MAD choosing the steps, 2 runs (125 atoms): 166 to 349 s each on 16 vCPUs (AMD EPYC)."]}